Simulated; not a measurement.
{"material": "amorphous SiO₂/largely crystalline HfO₂ with an oxide layer of 50% Dy and 50% Sm", "family": "dipole layers between amorphous silica and largely crystalline hafnia", "design": {"dopant": "Dy", "codopant": "Sm", "share": 50}, "added_cations_1e14_per_cm2": {"Dy": 3.63, "Sm": 3.63}, "method": "Learned potentials made this structure. NEP89 quenched the two films, and PET-MAD relaxed them, and then, with every mass set to 25 u, melted the middle of the stack at 5000 K, held it at 3200 K for 4.5 ps, cooled it to 1400 K in 9 ps and then to 100 K, and relaxed it. r²SCAN in our DFT code at 500 eV (PAW, Γ point, dipole correction) then relaxed it for up to 12 steps, towards 0.12 eV/Å. Atoms tagged 0 stayed where the potentials put them, and those tagged 2 moved as one body. The undoped stacks' and crystalline oxides' values were calculated beforehand in our DFT code, with the same PAW files. A threshold shift is the vacuum step of a blank, which is the same stack with a layer of HfO₂, less this stack's. The learned potential is poor for open 4f shells, so it melted Y in place of Dy, and only the DFT relaxation tells the two apart. There Dy is trivalent, with its 4f electrons held in the core, so their levels are left out of the gap. The learned potential is poor for open 4f shells, so it melted Y in place of Sm, and only the DFT relaxation tells the two apart. There Sm is trivalent, with its 4f electrons held in the core, so their levels are left out of the gap.", "check_against_measurements": "This method missed its check: for six elements, differences between mean shifts were 0.32 V off, where 0.25 was allowed and predicting no change gives 0.44. That supports a large change's direction, and not its size. The other quantities are unchecked. Measured with Dy alone, in other stacks: about −0.25 V from a 1 nm cap, of which an unknown share reached the interface (Van Elshocht et al., Journal of Vacuum Science and Technology B 27, 209, 2009). No measured shift was compared for Sm.", "limits": "There is no silicon channel, gate metal or fixed charge, and the layer was put at the interface by hand. The potentials have no explicit long-range electrostatics. PET-MAD's energies favour large dipoles more than r²SCAN's do, so it probably exaggerates differences between layers. The slab's free faces can set its gap. The melt's height is fixed by an assumed volume for each oxide, which the added thickness mostly repeats.", "note": "This is one small glass. Its step scatters from glass to glass by 0.6 to 1.2 V, depending on the layer, so only the mean of many is a prediction. A state's shares are as our DFT code divides it among the atoms, and another division would give other shares.", "caution": "Some of these results are doubtful; see the notes after them.", "zero_of_the_shifts": "The blank only adds HfO₂ to HfO₂, which should shift nothing, yet its vacuum step lies 0.26 ± 0.05 V from that of the stack with no layer, for an unknown cause. So the zero of these shifts is unsure by about that much, and those from the blank were mostly more negative than the measured ones.", "threshold_shift_of_all_cells_V": {"mean": -0.524, "standard_error": 0.077, "cells": 128, "mean_from_the_stack_with_no_layer": -0.259}, "r2SCAN": {"vacuum_step_hafnia_less_silica_eV": -0.319, "slab_gap_eV": 4.199, "highest_filled_state_shares": {"Si": 0.0, "O": 0.95, "Hf": 0.04, "Sm": 0.0, "Dy": 0.01}, "lowest_empty_state_shares": {"Si": 0.08, "O": 0.64, "Hf": 0.05, "Sm": 0.03, "Dy": 0.2}, "threshold_shift_V": -1.986, "largest_force_left_eV_per_angstrom": 0.079, "dopants": {"Dy": {"effective_coordination_number": 4.83, "oxygen_bond_angstrom": 2.224, "share_of_its_oxygens_on_Si": 0.61, "share_of_its_oxygens_on_Hf": 0.33}, "Sm": {"effective_coordination_number": 5.48, "oxygen_bond_angstrom": 2.323, "share_of_its_oxygens_on_Si": 0.39, "share_of_its_oxygens_on_Hf": 0.61}}, "Si_O_Si_bridges": 42, "oxygens_on_one_Si": 12, "O_O_bonds": 0}, "structure_from_the_learned_potentials": {"cell_angstrom": [10.5, 10.5, 29.0], "elements": "Si O Si Si Si O O Si O O Si O O O O O Si O Si O O O O Si O Si Si O O O O Si O O O Si Si Si O O O Si Si Si Si O Si O O O O O O Si O O Si O O O O O O O O O Si O O Si O O Hf Hf O O O O Hf O Hf O O O O O O O Hf O O O O Hf Hf O O O Hf Hf O O Hf Hf O O O Hf O O O O O O O Hf Hf O Hf O O O O O O O O Hf O Hf O Hf Hf O O Hf O Hf O Hf O Hf Hf O O O O Sm O O O O Dy O O Sm Dy O O Dy Dy O Sm Sm", "tags": "00010100000110000111010101100011010000111011011010101100001101001110101121222121112211121121222212212221221122112221221111221112121121122122111111111111111111111111", "positions_angstrom": [[4.517, 4.554, 6.007], [3.075, 4.313, 6.7], [4.161, 9.939, 6.024], [4.45, 7.36, 15.035], [8.043, 7.101, 6.09], [4.186, 0.448, 10.055], [4.951, 3.144, 5.351], [3.866, 0.668, 8.505], [1.1, 3.578, 8.367], [8.564, 9.489, 8.456], [5.426, 1.963, 6.368], [9.097, 10.086, 10.948], [0.165, 0.181, 12.954], [9.339, 2.092, 8.095], [1.422, 2.11, 6.26], [8.844, 5.83, 5.493], [1.598, 0.598, 6.84], [4.61, 8.693, 15.885], [5.439, 2.693, 13.267], [6.659, 10.343, 10.399], [9.036, 8.365, 6.152], [6.284, 6.469, 12.012], [6.899, 2.22, 6.933], [9.751, 6.209, 13.548], [2.257, 0.732, 8.319], [6.215, 7.199, 10.582], [7.985, 9.483, 9.968], [7.51, 6.721, 7.587], [4.508, 1.939, 7.722], [8.569, 0.456, 6.198], [2.416, 8.76, 11.558], [3.333, 9.019, 12.832], [5.689, 4.797, 7.114], [5.897, 6.546, 14.7], [2.621, 10.382, 5.805], [6.006, 6.187, 7.886], [9.541, 4.578, 6.209], [8.461, 1.982, 6.714], [5.075, 8.342, 10.497], [5.858, 6.075, 9.481], [7.654, 7.918, 10.322], [9.264, 9.726, 6.988], [2.516, 3.113, 13.102], [5.143, 9.936, 10.863], [1.624, 3.633, 6.814], [4.662, 9.956, 12.435], [1.259, 0.396, 14.093], [5.227, 0.574, 5.553], [3.876, 7.668, 13.541], [0.638, 4.596, 5.95], [1.436, 3.205, 11.893], [5.017, 7.252, 7.165], [2.087, 1.816, 14.06], [6.586, 5.787, 13.414], [9.304, 4.631, 7.842], [4.519, 5.859, 5.016], [5.155, 7.275, 5.539], [0.322, 10.137, 7.033], [5.964, 4.297, 13.516], [3.843, 0.368, 16.713], [6.736, 7.377, 5.155], [5.23, 2.256, 14.827], [4.384, 8.617, 5.118], [4.37, 9.854, 7.664], [8.145, 5.856, 13.84], [9.837, 3.59, 10.316], [10.375, 3.685, 11.87], [8.979, 3.137, 5.692], [3.651, 6.219, 15.814], [10.008, 3.449, 8.727], [3.997, 2.818, 12.506], [10.336, 5.233, 12.397], [3.724, 2.908, 22.464], [2.001, 6.607, 19.813], [8.967, 1.498, 21.978], [3.726, 1.536, 23.938], [1.977, 4.026, 22.162], [3.873, 0.104, 19.59], [0.225, 2.912, 22.459], [7.237, 2.65, 20.29], [5.632, 1.262, 19.733], [0.235, 5.402, 20.12], [5.473, 1.498, 21.978], [3.722, 6.796, 23.909], [5.306, 5.267, 18.198], [0.274, 7.931, 20.296], [6.203, 0.228, 17.841], [1.979, 9.283, 22.15], [5.377, 6.674, 19.804], [1.989, 2.635, 18.613], [7.225, 4.357, 23.982], [9.197, 7.81, 18.267], [3.721, 4.354, 23.984], [0.228, 8.166, 22.43], [5.473, 5.504, 23.548], [8.973, 4.023, 22.167], [7.908, 0.813, 14.932], [3.73, 9.592, 23.968], [8.977, 0.242, 23.556], [0.264, 9.21, 18.698], [5.472, 4.024, 22.172], [0.227, 4.356, 23.977], [7.227, 8.163, 22.434], [3.713, 3.93, 18.752], [0.224, 6.796, 23.902], [5.47, 6.751, 21.956], [3.796, 2.563, 20.343], [9.004, 6.507, 19.862], [5.482, 9.281, 22.153], [1.977, 6.756, 21.952], [10.304, 6.088, 15.086], [3.375, 3.635, 16.707], [7.222, 1.538, 23.939], [0.229, 9.594, 23.968], [0.226, 1.537, 23.929], [8.956, 1.251, 19.89], [3.729, 8.164, 22.432], [7.222, 6.796, 23.91], [7.174, 4.023, 18.535], [3.663, 5.399, 20.122], [7.395, 8.415, 16.515], [8.857, 2.616, 18.312], [8.969, 6.753, 21.952], [7.231, 9.593, 23.973], [9.071, 5.202, 18.198], [7.196, 5.432, 19.95], [0.226, 0.094, 20.179], [1.976, 5.504, 23.54], [9.875, 7.699, 13.015], [7.222, 2.91, 22.465], [0.12, 2.646, 20.307], [7.32, 9.099, 18.393], [8.974, 5.504, 23.543], [1.725, 0.056, 18.143], [7.294, 7.897, 20.194], [5.48, 0.242, 23.557], [1.98, 1.5, 21.976], [0.193, 3.902, 18.668], [8.977, 9.281, 22.151], [1.98, 0.242, 23.554], [7.305, 0.084, 20.056], [2.067, 1.152, 19.924], [3.679, 9.315, 17.976], [3.654, 7.877, 20.315], [7.228, 4.525, 16.528], [5.488, 2.772, 18.349], [5.382, 8.207, 18.462], [9.306, 1.513, 16.386], [0.392, 3.279, 16.616], [0.59, 0.462, 15.562], [1.988, 8.035, 18.214], [9.449, 2.818, 12.826], [5.166, 4.398, 15.836], [2.51, 4.358, 14.079], [1.862, 5.196, 18.218], [1.721, 5.124, 15.915], [8.415, 1.012, 12.783], [6.477, 1.847, 12.443], [2.422, 9.763, 13.974], [8.37, 6.472, 16.36], [0.31, 8.954, 11.681], [9.161, 10.458, 18.086], [5.821, 0.148, 15.717], [2.25, 1.745, 16.546]]}, "structure_after_r2SCAN": {"cell_angstrom": [10.5, 10.5, 29.0], "elements": "Si O Si Si Si O O Si O O Si O O O O O Si O Si O O O O Si O Si Si O O O O Si O O O Si Si Si O O O Si Si Si Si O Si O O O O O O Si O O Si O O O O O O O O O Si O O Si O O Hf Hf O O O O Hf O Hf O O O O O O O Hf O O O O Hf Hf O O O Hf Hf O O Hf Hf O O O Hf O O O O O O O Hf Hf O Hf O O O O O O O O Hf O Hf O Hf Hf O O Hf O Hf O Hf O Hf Hf O O O O Sm O O O O Dy O O Sm Dy O O Dy Dy O Sm Sm", "tags": "00010100000110000111010101100011010000111011011010101100001101001110101121222121112211121121222212212221221122112221221111221112121121122122111111111111111111111111", "positions_angstrom": [[4.517, 4.554, 6.007], [3.075, 4.313, 6.7], [4.161, 9.939, 6.024], [4.788, 7.312, 15.043], [8.043, 7.101, 6.09], [4.227, 0.451, 10.044], [4.951, 3.144, 5.351], [3.866, 0.668, 8.505], [1.1, 3.578, 8.367], [8.564, 9.489, 8.456], [5.426, 1.963, 6.368], [9.191, 10.072, 10.921], [0.379, 0.086, 12.899], [9.339, 2.092, 8.095], [1.422, 2.11, 6.26], [8.844, 5.83, 5.493], [1.598, 0.598, 6.84], [4.831, 8.567, 16.006], [5.631, 2.73, 13.218], [6.724, 10.366, 10.369], [9.036, 8.365, 6.152], [6.34, 6.486, 11.994], [6.899, 2.22, 6.933], [9.937, 6.204, 13.416], [2.257, 0.732, 8.319], [6.252, 7.212, 10.572], [8.043, 9.485, 9.983], [7.51, 6.721, 7.587], [4.508, 1.939, 7.722], [8.569, 0.456, 6.198], [2.579, 8.74, 11.666], [3.533, 9.027, 12.902], [5.689, 4.797, 7.114], [6.305, 6.649, 14.682], [2.621, 10.382, 5.805], [6.006, 6.187, 7.886], [9.541, 4.578, 6.209], [8.461, 1.982, 6.714], [5.127, 8.368, 10.471], [5.867, 6.086, 9.477], [7.692, 7.924, 10.31], [9.264, 9.726, 6.988], [2.698, 3.096, 12.948], [5.217, 9.957, 10.848], [1.624, 3.633, 6.814], [4.816, 10.0, 12.432], [1.465, 0.373, 14.034], [5.227, 0.574, 5.553], [4.185, 7.715, 13.584], [0.638, 4.596, 5.95], [1.661, 3.19, 11.686], [5.017, 7.252, 7.165], [2.3, 1.767, 13.854], [6.79, 5.801, 13.356], [9.304, 4.631, 7.842], [4.519, 5.859, 5.016], [5.155, 7.275, 5.539], [0.322, 10.137, 7.033], [6.097, 4.35, 13.532], [4.367, 0.342, 16.843], [6.736, 7.377, 5.155], [5.43, 2.241, 14.76], [4.384, 8.617, 5.118], [4.37, 9.854, 7.664], [8.37, 5.73, 13.593], [9.887, 3.576, 10.321], [10.612, 3.693, 11.813], [8.979, 3.137, 5.692], [4.073, 6.052, 15.68], [10.008, 3.449, 8.727], [4.213, 2.852, 12.416], [10.622, 5.251, 12.296], [4.156, 2.968, 22.405], [2.398, 6.633, 19.767], [9.399, 1.557, 21.92], [4.158, 1.595, 23.879], [2.408, 4.085, 22.103], [4.332, 0.168, 19.584], [0.657, 2.971, 22.4], [7.64, 2.719, 20.23], [6.066, 1.337, 19.655], [0.634, 5.441, 20.086], [5.904, 1.557, 21.919], [4.153, 6.855, 23.85], [5.738, 5.373, 18.142], [0.669, 7.978, 20.228], [6.853, 0.448, 17.766], [2.411, 9.342, 22.091], [5.817, 6.743, 19.746], [2.402, 2.644, 18.55], [7.656, 4.416, 23.924], [9.571, 7.892, 18.172], [4.152, 4.413, 23.925], [0.659, 8.225, 22.371], [5.904, 5.563, 23.489], [9.404, 4.082, 22.108], [8.218, 0.84, 14.754], [4.162, 9.651, 23.909], [9.409, 0.301, 23.497], [0.674, 9.27, 18.647], [5.904, 4.083, 22.113], [0.658, 4.416, 23.918], [7.659, 8.222, 22.375], [4.104, 3.998, 18.709], [0.655, 6.855, 23.843], [5.902, 6.81, 21.897], [4.223, 2.635, 20.278], [9.427, 6.587, 19.805], [5.913, 9.34, 22.094], [2.408, 6.815, 21.893], [10.458, 6.15, 14.969], [3.751, 3.681, 16.677], [7.653, 1.597, 23.88], [0.66, 9.653, 23.909], [0.658, 1.596, 23.87], [9.391, 1.3, 19.857], [4.16, 8.223, 22.373], [7.653, 6.856, 23.852], [7.602, 4.088, 18.519], [4.099, 5.478, 20.077], [7.727, 8.58, 16.445], [9.282, 2.719, 18.334], [9.4, 6.812, 21.894], [7.663, 9.652, 23.914], [9.492, 5.302, 18.134], [7.619, 5.51, 19.91], [0.664, 0.137, 20.139], [2.408, 5.563, 23.482], [9.993, 7.694, 12.871], [7.653, 2.969, 22.406], [0.559, 2.686, 20.265], [7.785, 9.215, 18.378], [9.406, 5.563, 23.484], [2.188, 0.035, 18.124], [7.758, 7.969, 20.154], [5.911, 0.301, 23.498], [2.412, 1.559, 21.918], [0.611, 3.937, 18.644], [9.408, 9.34, 22.092], [2.411, 0.301, 23.495], [7.723, 0.144, 20.049], [2.517, 1.188, 19.878], [4.043, 9.259, 18.041], [4.041, 7.972, 20.179], [7.682, 4.511, 16.482], [5.895, 2.881, 18.266], [5.864, 8.349, 18.477], [9.571, 1.675, 16.295], [0.766, 3.345, 16.588], [0.852, 0.511, 15.515], [2.333, 7.999, 18.135], [9.787, 2.824, 12.854], [5.592, 4.321, 15.855], [2.569, 4.321, 13.935], [2.286, 5.208, 18.22], [1.985, 5.185, 15.837], [8.641, 1.08, 12.682], [6.728, 1.987, 12.36], [2.662, 9.76, 14.072], [8.689, 6.552, 16.339], [0.471, 8.932, 11.564], [9.611, 10.543, 18.072], [6.266, -0.024, 15.683], [2.741, 1.71, 16.414]]}, "notes_on_the_results": {"known_limit": "Where our DFT code holds a lanthanide's 4f shell in the core, it uses pslibrary's PAW files with an added f projector. That projector was set by agreement with VASP, so a repeat in VASP isn't wholly independent. "}, "run_times": ["melt and quench of 2 cells with the learned potential PET-MAD, 64 runs (164 atoms): 3,714 to 6,602 s each on 4 vCPUs (AMD EPYC).", "r²SCAN relaxation in our DFT code, 128 runs (164 atoms): 125 to 1,239 s each on 16 vCPUs (AMD EPYC, Intel Xeon).", "HSE06 single point in our DFT code, 4 runs (164 atoms): 522 to 854 s each on 16 vCPUs (AMD EPYC, Intel Xeon)."]}